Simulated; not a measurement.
{"formula": "RbNaHfTe3", "space_group": "C2/c", "property": "orbital make-up of the electronic states", "method": {"name": "r²SCAN+rVV10, with Löwdin's projections of the states", "program": "our DFT code", "known_error": "In our tests on 61 crystals, our DFT code and VASP agreed within 0.05 eV on a centre and 1 point on a share nine times in ten, but another choice of orbitals often changes a share by 10 to 60% of itself, and typically moves a centre by 0.1 eV, or by 0.3 for an early metal's d and 0.7 for a metal's p."}, "notes": ["Our DFT code projects the states on free atoms' orbitals, made orthogonal by Löwdin's method, and our own script averages over energy, so counts and shares are approximate.", "A shell's centre is the mean energy of the middle 80% of its filled states, over all its element's atoms, and its marks are the means around their 10% and 90% points. Its count includes its share of the bonds, so a formally empty shell has one too.", "Energies are from the valence-band top, and states are counted down to −17 eV. A shell may have gaps between its marks, so its centre is a mean and needn't be a level. Weight in a distant band can pull a mark far out, and the centre too.", "The shares of the highest filled and the lowest empty state are means over any states that are degenerate with them. Those within 0.3 eV can differ, since a flatter band nearby can outweigh that state.", "The rest of the states lies in shells that aren't named, such as most elements' outer s, or in no orbital, as between the atoms. Most metals' empty p shells aren't projected on, so their neighbours' counts and shares take in part of that weight.", "These states are calculated without spin–orbit coupling, which would split Hf 5d, Rb 4p and Te 5p.", "The remaining notes are on the crystal's structure and ground state.", "Without spin–orbit coupling, a narrow gap in r²SCAN+rVV10 of a compound of Sb, Te, Hg or Tl can be too wide as well as too narrow."], "structure": {"cell": {"a": 7.76, "b": 15.541, "c": 7.527, "beta": 104.36}, "sites": [["Rb", "4e", 0, 0.2501, 0.25], ["Na", "4e", 0, 0.5814, 0.25], ["Hf", "4e", 0, 0.9475, 0.25], ["Te", "4e", 0, 0.7742, 0.25], ["Te", "8f", 0.2391, 0.0469, 0.5082]], "relaxed_in": "r²SCAN+rVV10", "starting_structure": "a calculated one, made by putting other elements into a structure from the Materials Project or the Crystallography Open Database and relaxing it with the learned potential PET-OMat"}, "values": {"filled_shells": {"Rb 4p": {"electrons_per_atom": 6.0, "centre_eV": -11.24, "lower_mark_eV": -11.4, "upper_mark_eV": -11.0}, "Hf 5d": {"electrons_per_atom": 2.7, "centre_eV": null, "lower_mark_eV": null, "upper_mark_eV": -1.2}, "Te 5s": {"electrons_per_atom": 1.8, "centre_eV": -10.45, "lower_mark_eV": -11.2, "upper_mark_eV": -9.2}, "Te 5p": {"electrons_per_atom": 4.8, "centre_eV": -1.95, "lower_mark_eV": -3.5, "upper_mark_eV": -0.6}}, "shares_within_0.3_eV_of_the_valence_band_top_percent": {"Te 5p": 95, "Hf 5d": 2, "Te 5s": 1, "the rest": 3}, "shares_within_0.3_eV_of_the_conduction_band_bottom_percent": {"Hf 5d": 75, "Te 5p": 14, "Te 5s": 1, "the rest": 11}, "shares_of_the_highest_filled_state_percent": {"Te 5p": 98, "the rest": 2}, "shares_of_the_lowest_empty_state_percent": {"Hf 5d": 75, "Te 5p": 12, "the rest": 13}}, "ground_state": {"method": "r²SCAN+rVV10", "program": "our DFT code", "energy_above_hull_meV_per_atom": 46, "magnetic_order": "none"}, "notes_on_the_results": {"notes": ["Part of Hf 5d lies far down, among the s bands, which pull its lower mark down to −7.7 eV, and can pull its centre too, which comes out at −2.52 eV, so neither is given as a value.", "The highest energy at which Rb 4p holds most of the states is −11.07 eV, with no empty range between that and the next filled states."]}, "run_times": {"this_property": ["Our DFT code, r²SCAN+rVV10 single point with density of states (12 atoms, 4×4×4 k-mesh, 8×8×8 k-mesh for the density of states): 67 s on 16 vCPUs (Intel Xeon)."]}}